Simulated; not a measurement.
{"formula": "SbSCl9", "space_group": "C2/m", "property": "Mössbauer parameters", "of": {"nucleus": "121Sb"}, "method": {"name": "r²SCAN+rVV10", "program": "dft", "known_error": "In our tests its isomer shifts missed 16 measured ones by 0.5 mm/s on average, and its quadrupole couplings missed 83 measured ones of various elements, three of them Sb's, by 10% in the median."}, "notes": ["The parameters are for atoms at rest. Velocities are for the γ ray of 37.13 keV. The coupling is eQVzz, for the ground level's tabulated quadrupole moment Q of −543 mb (Stone, IAEA, INDC(NDS)-0833, 2021). A site's number counts its element's sites in the structure's order.", "The isomer shift is against InSb, from the density at the nucleus by a straight line that is fitted to the measured shifts of 16 sites. In our tests that line put InSb itself at +0.47 mm/s, and not at zero. How well it ranks similar crystals hasn't been tested.", "Spin–orbit coupling is left out, which can move the gradients at and beside Sb. In our tests it moved some heavy elements' by next to nothing, and Bi's in Bi₂Se₃ by over half.", "The remaining notes are on the crystal's structure and ground state.", "In a crystal of molecules, the gap in r²SCAN+rVV10 was typically 35 to 45% narrower than by G₀W₀ in our tests."], "structure": {"cell": {"a": 12.341, "b": 7.74, "c": 13.788, "beta": 108.19}, "sites": [["Sb", "2a", 0, 0, 0], ["Sb", "2d", 0, 0.5, 0.5], ["S", "4i", 0.1513, 0, 0.7173], ["Cl", "4g", 0, 0.3042, 0], ["Cl", "4i", 0.0358, 0, 0.1821], ["Cl", "4i", 0.2031, 0, 0.0314], ["Cl", "4i", 0.2123, 0, 0.5989], ["Cl", "4i", 0.3005, 0, 0.409], ["Cl", "8j", 0.0318, 0.281, 0.3889], ["Cl", "8j", 0.2303, 0.1997, 0.8019]], "relaxed_in": "r²SCAN+rVV10", "starting_structure": "a calculated one from the Materials Project"}, "values": {"sites": {"Sb1": {"isomer_shift_mm_per_s": 4.68, "quadrupole_coupling_mm_per_s": 2.8, "Vzz_1e21_V_per_m2": -6.38, "asymmetry": 0.28, "Vzz_axis": "along b (towards a neighbouring Cl)"}, "Sb2": {"isomer_shift_mm_per_s": 4.7, "quadrupole_coupling_mm_per_s": 0.48, "Vzz_1e21_V_per_m2": -1.09, "asymmetry": 0.26, "Vzz_axis": "towards a neighbouring Cl"}}, "mean_isomer_shift_mm_per_s": 4.69}, "ground_state": {"method": "r²SCAN+rVV10", "program": "dft", "energy_above_hull_meV_per_atom": 0, "magnetic_order": "none"}, "notes_on_the_results": {"notes": ["By Löwdin's projections, Sb1's valence shell holds 1.27 s and 2.17 p electrons, of which the p orbital along the axis of Vzz holds 0.73 electrons, and the two across it 0.72 each on average; Sb2's valence shell holds 1.27 s and 2.16 p electrons, of which the p orbital along the axis of Vzz holds 0.72 electrons, and the two across it 0.72 each on average. These counts move charge from anions to cations, so they compare only between sites with like neighbours, and to about 0.03 electron. In our tests an imbalance of under 0.2 electron followed the gradient poorly. In a few test crystals an s electron was worth about −19 mm/s of shift, and a p electron +1."]}, "run_times": {"this_property": ["r²SCAN+rVV10 single point with electric field gradients (22 atoms, 75 k-points): 11 s on 16 vCPUs (AMD EPYC).", "r²SCAN+rVV10 single point (22 atoms, 75 k-points): 12 s on 16 vCPUs (AMD EPYC).", "Together these used 6.1 vCPU-minutes."]}}